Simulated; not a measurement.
{"formula": "La3Ni8Cu", "space_group": "R3m", "property": "plasma frequency and Fermi velocity", "method": {"name": "r²SCAN", "program": "The DFT code and BoltzTraP2 26.3.1", "known_error": "In our tests on 28 metals, its plasma frequencies missed the measured ones by 13% in the median and were mostly too high, most of all in the magnets Fe and FeSn, at 1.7 and 2.6 times the measured."}, "notes": ["BoltzTraP2 interpolated the bands from 132 irreducible k-points. The sums over the Fermi surface are at 300 K, without spin–orbit coupling. The plasma frequency is Drude's, unscreened. All electrons are taken to have one mean free path λ, which isn't calculated. Correlations that make electrons heavier are left out."], "structure": {"cell": {"a": 5.02, "c": 24.897}, "sites": [["La", "3a", 0, 0, 0], ["La", "3a", 0, 0, 0.1292], ["La", "3a", 0, 0, 0.5188], ["Ni", "3a", 0, 0, 0.3186], ["Ni", "3a", 0, 0, 0.8199], ["Ni", "9b", 0.1679, 0.8321, 0.9052], ["Ni", "9b", 0.1693, 0.8307, 0.3998], ["Cu", "3a", 0, 0, 0.6403]], "relaxed_in": "r²SCAN", "starting_structure": "a calculated one from the Alexandria database"}, "values": {"plasma_frequency_eV": 1.76, "rms_fermi_velocity_1e5_m_per_s": 1.8, "resistivity_times_mean_free_path_1e-16_ohm_m2": 30.4, "lowest_plasma_frequency_eV": 1.57, "highest_plasma_frequency_eV": 1.84, "resistivity_times_mean_free_path_along_best_axis_1e-16_ohm_m2": 27.8, "resistivity_times_mean_free_path_along_worst_axis_1e-16_ohm_m2": 37.2}, "ground_state": {"method": "r²SCAN", "program": "dft", "energy_above_hull_meV_per_atom": 43, "magnetic_order": "none"}, "notes_on_the_results": {"notes": ["The plasma frequency is 1.84 eV in the ab plane and 1.57 along c, with a root mean square of 1.76. On their own k-mesh, these sums have 0.55 states per eV and atom at the Fermi level.", "The resistivity times λ is 27.8 × 10⁻¹⁶ Ω m² in the ab plane and 37.2 along c, with a harmonic mean of 30.4."]}, "run_times": {"this_property": ["r²SCAN single point with band energies (12 atoms, 256 k-points, bands at 58 k-points): 41 s on 4 vCPUs (AMD EPYC).", "r²SCAN single point with band energies, 2 runs (12 atoms, 256 k-points): 15 s (bands at 132 k-points) and 37 s (bands at 320 k-points) on 16 vCPUs (AMD EPYC).", "BoltzTraP2, band interpolation and Boltzmann transport, 2 runs (12 atoms): 4 s (10 bands, 58 irreducible k-points) and 4 s (11 bands, 132 irreducible k-points) on 4 vCPUs (Intel Xeon).", "Together these used 17 vCPU-minutes."]}}